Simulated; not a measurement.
{"formula": "Rh2PtZn4", "space_group": "I4/mmm", "property": "orbital make-up of the electronic states", "method": {"name": "r²SCAN, with Löwdin's projections of the states", "program": "our DFT code", "known_error": "In our tests on 61 crystals, our DFT code and VASP agreed within 0.05 eV on a centre and 1 point on a share nine times in ten, but another choice of orbitals often changes a share by 10 to 60% of itself, and typically moves a centre by 0.1 eV, or by 0.3 for an early metal's d and 0.7 for a metal's p."}, "notes": ["Our DFT code projects the states on free atoms' orbitals, made orthogonal by Löwdin's method, and our own script averages over energy, so counts and shares are approximate.", "A shell's centre is the mean energy of the middle 80% of its filled states, over all its element's atoms, and its marks are the means around their 10% and 90% points. Its count includes its share of the bonds, so a formally empty shell has one too.", "In our tests against measurement (in arXiv:1505.05245 and arXiv:2007.11150), r²SCAN put the d states of Zn and Cd 1.6 to 3.2 eV too high.", "Energies are from the Fermi level, and states are counted down to −12 eV, or −17 for Zn 3d. A shell may have gaps between its marks, so its centre is a mean and needn't be a level. Weight in a distant band can pull a mark far out, and the centre too.", "Densities of states are of both spins, and are converged to about 5%, except beside narrow peaks and in dips. Those at the Fermi level are averaged over about 0.1 eV, so beside a steep edge they take in its tail.", "These states are calculated without spin–orbit coupling, which would split Pt 5d."], "caution": "Some of these results are doubtful; see the notes after them.", "structure": {"cell": {"a": 5.887, "c": 6.029}, "sites": [["Rh", "4c", 0, 0.5, 0], ["Pt", "2a", 0, 0, 0], ["Zn", "8f", 0.25, 0.25, 0.25]], "relaxed_in": "r²SCAN", "starting_structure": "a calculated one from the Alexandria database"}, "values": {"filled_shells": {"Rh 4d": {"electrons_per_atom": 8.8, "centre_eV": -2.12, "lower_mark_eV": -4.9, "upper_mark_eV": -0.9}, "Pt 5d": {"electrons_per_atom": 9.3, "centre_eV": -3.56, "lower_mark_eV": -6.1, "upper_mark_eV": -1.5}, "Zn 3d": {"electrons_per_atom": 10.0, "centre_eV": -7.07, "lower_mark_eV": -7.5, "upper_mark_eV": -6.2}}, "states_at_the_fermi_level_per_eV_per_atom": 0.17, "mean_states_per_eV_per_atom_in_ranges_from_the_fermi_level": {"−1.5 to 0 eV": 0.81, "−0.3 to 0 eV": 0.19, "0 to 0.3 eV": 0.16, "0 to 1.5 eV": 0.28}, "shares_at_the_fermi_level_percent": {"Rh 4d": 39, "Pt 5d": 9, "Zn 3d": 3, "the rest": 49}, "states_at_the_fermi_level_per_eV_per_atom_of_its_element": {"Rh 4d": 0.23, "Pt 5d": 0.1, "Zn 3d": 0.008}}, "ground_state": {"method": "r²SCAN", "program": "our DFT code", "energy_above_hull_meV_per_atom": 20, "magnetic_order": "none"}, "notes_on_the_results": {"notes": ["Within 1.5 eV of the Fermi level the density of states, per eV and atom and averaged over about 0.1 eV, is highest (1.63) at the lower end of that range. Within 1.5 eV of the Fermi level it is lowest (0.15) at +0.20 eV.", "The rest of the states lies in shells that aren't named, such as most elements' outer s, or in no orbital, as between the atoms. At the Fermi level it is so large that the named shells are a poor description. Most metals' empty p shells aren't projected on, so their neighbours' counts and shares take in part of that weight."]}, "run_times": {"this_property": ["Our DFT code, r²SCAN single point with density of states (7 atoms, 9×9×9 k-mesh, 16×16×16 k-mesh for the density of states): 16 s on 16 vCPUs (AMD EPYC)."]}}